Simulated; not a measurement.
{"step": "SiH2Cl2* → SiH2Cl* + Cl*", "covered_by": "Ta*, 27 in the cell, or 17.7 a nm²", "face": "TaSi₂(10-12)", "about": "Part of a network of reactions for the thermal atomic layer deposition of TaSi2 on itself. The slab was cut from the crystal at rev-vdW-DF2's lattice (a = 4.800, c = 6.586 Å), and is 7.6 Å thick, with its lowest 52% of atoms held and Si outermost. In rev-vdW-DF2 it had the lowest surface energy of 24 endings of 6 low-index faces that aren't polar, each in its smallest cell, at chemical potentials midway between those of the film's equilibria with its two neighbouring solids. In rev-vdW-DF2's tests of this slab with Cl, CO and an adatom, a finer k-mesh than the energies' moved an energy of adsorption by up to 0.009 eV (0.6%), a wider cell (where the site was the same) by 0.01 eV (0.7%), and more held layers by 0.06 eV (3.8%), where the percentages are of those energies' mean size.", "method": "Plane-wave PAW DFT in our DFT code. rev-vdW-DF2 made the structures and vibrations, from starts that learned potentials proposed, and r²SCAN+rVV10, optB88-vdW and RPBE are single points on those structures. optB88-vdW is close kin to rev-vdW-DF2, so their agreement shows little. RPBE has no dispersion, so it binds large fragments too weakly, to the slab and to each other. A star marks what is adsorbed. Energies are electronic, with no zero-point energy unless they say so. PET-MAD ran with D3 dispersion. The slab is Ta27Si60, with its lowest 45 atoms held, in a cell of 1.53 nm² by 27.5 Å, with a dipole correction. Its k-mesh is 2×2 shifted for structures and 3×3 shifted for energies, which are extrapolated from a Gaussian smearing of 0.2 eV. Each energy had a search for lower electronic states. rev-vdW-DF2's also tested for a magnet, and the other methods have spin only where it found one. In a bond or a structure the slab's atoms are marked (s) and the layer's (l), and z is from the slab's highest atom under the layer alone. Atoms count as bonded within 1.22 times the sum of their covalent radii plus 0.1 Å, and hollows of different stacking aren't told apart. Wavenumbers are with the slab held still, so by the reduced mass the stretch of a bond to one of its atoms is too low, by up to about half where that atom is much the lighter. The layer is held still too, so the stretch of a heavy atom's bond to one of its light atoms can be several times too low. The layer serves as the surface. Its atoms stay near their places in the lowest arrangement found in which all touch the slab, and none of the slab's moves by over about 1.8 Å. Each energy is taken against that layer alone. Whatever the equation names is added to the whole layer. Whether such a layer would form, or last at a process's temperature, isn't tested here. Each reactant and product is at its lowest found, in a cell of its own with the whole layer. But SiH2Cl2* was sought by landing the free molecule, so a lower form may lie behind a barrier. A path may pass through such a form, and the values still count from the given one.", "the_layer_alone_in_rev-vdW-DF2": {"copies_by_their_bonds": {"Ta to 1 Si": 9, "Ta to 3 Si and 1 Ta": 4, "Ta to 3 Si and 2 Ta": 3, "Ta to 2 Si and 1 Ta": 3, "Ta to 4 Si and 3 Ta": 3, "Ta to 5 Si and 2 Ta": 3, "Ta to 2 Si": 2}, "contacts_of_bonding_length_between_copies": {"Ta–Ta": 88}, "it_rebuilds_the_face": "It moves atoms of the slab by up to about 1.7 Å."}, "search": "The learned potential PET-MAD began 18 scans and 40 guesses with the bonds half made, and refined the lowest. Another search began from a low pose of SiH2Cl2* that DFT had relaxed, and DFT also tried pulling that apart. DFT tried only the lowest few paths, and a lower one may exist. Moves between sites are taken to be faster than the step.", "known_errors": ["Against 15 barriers of small molecules on Ru, Rh, Ir and NiAl, derived from measurements (three are those of functionals that match molecular beams, one of them RPBE), the mean absolute error was 0.41 eV (46% of the mean size) in rev-vdW-DF2, 0.50 (55%) in r²SCAN+rVV10, 0.35 (39%) in optB88-vdW and 0.16 (18%) in RPBE. On average rev-vdW-DF2 put the 7 from the gas 0.56 eV (77%) too low, the 5 splittings on the surface 0.29 eV (31%) too low and the 3 recombinations 0.28 eV (22%) too high. In rev-vdW-DF2, 29 differences between them of over 0.2 eV (0.87 on average) were 58% off, and 86% had the right sign. So rev-vdW-DF2 missed our pass mark (0.2 eV and 25%, with differences under 50% off and 85% right in sign). RPBE met it. Trends between faces are barely tested. No measured case had a halogen, a precursor or a large ligand, or was on Mo or a silicide.", "That check is of clean faces. Among spectators only two values were checked, water's binding among O on Ru and CO's barrier to burning among O on Rh (with 0.44 of a layer, against the measured 0.5), and the mean absolute error was 0.18 eV (20% of the mean size) in rev-vdW-DF2, 0.33 (37%) in r²SCAN+rVV10, 0.18 (21%) in optB88-vdW and 0.27 (30%) in RPBE. These are too few for a pass.", "A lower arrangement may exist. A fragment that is no step's reactant has seldom had such a start.", "Of 161 random states and tops on covered faces, a search twice as long from another seed found one lower by over 0.1 eV for 29 (18%), by 1.12 eV at most, and only a higher one for 25. It found one for 1 of the 2 that had none.", "In 14 random cases with no spin in the narrower cells, VASP's r²SCAN+rVV10 gave the saddles' heights over their two ends within 0.008 eV of this program's on average (1.0% of their mean size), and 0.04 eV at worst."], "outcome": "The top is a saddle that was converged on DFT's forces, with a negative curvature along its mode. DFT relaxations from its two sides gave the structures before and after it. Those could stop at 0.05 eV/Å, so either may be a shelf and no true minimum.", "top_above_the_reactants_eV": {"covered": {"rev-vdW-DF2": 0.02, "r²SCAN+rVV10": 0.03, "optB88-vdW": 0.01, "RPBE": 0.02, "range": "0.02 eV, of values near zero (0.02 eV without RPBE)"}}, "top_above_the_free_molecule_eV": {"covered": {"rev-vdW-DF2": -3.5, "r²SCAN+rVV10": -3.87, "optB88-vdW": -3.45, "RPBE": -2.76, "range": "1.11 eV, 33% of their mean size (0.42 eV without RPBE)", "signs": "agree"}, "clean": {"rev-vdW-DF2": -0.63, "r²SCAN+rVV10": -0.68, "optB88-vdW": -0.44, "RPBE": 0.28}}, "top_above_the_products_eV": {"covered": {"rev-vdW-DF2": 1.01, "r²SCAN+rVV10": 1.17, "optB88-vdW": 0.94, "RPBE": 0.91, "range": "0.26 eV, 26% of their mean size (0.23 eV without RPBE)"}, "clean": {"rev-vdW-DF2": 0.89, "r²SCAN+rVV10": 0.98, "optB88-vdW": 0.86, "RPBE": 0.75}}, "reaction_energy_eV": {"covered": {"rev-vdW-DF2": -0.99, "r²SCAN+rVV10": -1.14, "optB88-vdW": -0.93, "RPBE": -0.89, "range": "0.25 eV, 25% of their mean size (0.21 eV without RPBE)", "signs": "agree"}}, "rise_of_the_top_from_the_clean_face_eV": {"rev-vdW-DF2": -2.86, "r²SCAN+rVV10": -3.2, "optB88-vdW": -3.01, "RPBE": -3.04, "range": "0.34 eV, 11% of their mean size (0.34 eV without RPBE)", "signs": "agree"}, "rates": {"about": "By transition-state theory, at kT/h over the highest in free energy of the top and the two sides, with no tunnelling, diffusion or count of equivalent paths. Where two fragments meet, a constant is per site, and is to be multiplied by both coverages. The adsorbate's atoms vibrate harmonically on a rigid slab, with imaginary modes and those under 50 cm⁻¹ raised to that, which understates the entropy of what is loosely bound. They leave out the layer's own vibrations and the entropy of its arrangements.", "°C": [200, 300, 400], "forward": {"rev-vdW-DF2_zero_point_change_to_the_top_eV": -0.03, "rev-vdW-DF2_prefactor_over_the_top_at_300_°C_per_s": "3.3e+12", "log10_rate_constant_per_s": {"rev-vdW-DF2": [12.6, 12.6, 12.6], "r²SCAN+rVV10": [12.4, 12.5, 12.5], "optB88-vdW": [12.7, 12.7, 12.7], "RPBE": [12.6, 12.6, 12.6], "range": [0.3, 0.2, 0.2], "range_without_RPBE": [0.3, 0.2, 0.2]}}, "backward": {"rev-vdW-DF2_zero_point_change_to_the_top_eV": 0.03, "rev-vdW-DF2_prefactor_over_the_top_at_300_°C_per_s": "1.4e+12", "log10_rate_constant_per_s": {"rev-vdW-DF2": [1.1, 3.1, 4.4], "r²SCAN+rVV10": [-0.6, 1.6, 3.2], "optB88-vdW": [1.8, 3.6, 4.9], "RPBE": [2.2, 3.9, 5.1], "range": [2.8, 2.3, 1.9], "range_without_RPBE": [2.4, 2.0, 1.7]}}, "from_the_gas": {"about": "Of an ideal gas that is trapped at every collision, and then either leaves or takes this step, on 15 sites a nm².", "collisions_per_site_and_s_at_10_Pa": [8000.0, 7300.0, 6700.0], "log10_chance_per_collision": {"rev-vdW-DF2": [0.0, 0.0, 0.0], "r²SCAN+rVV10": [0.0, 0.0, 0.0], "optB88-vdW": [0.0, 0.0, 0.0], "RPBE": [0.0, 0.0, 0.0], "range": [0.0, 0.0, 0.0], "range_without_RPBE": [0.0, 0.0, 0.0]}}}, "in_rev-vdW-DF2": {"apart": {"SiH2Cl2*": "Cl to 1 Ta (×2); Si to 4 Ta; H to 1 Ta (×2)", "Cl*": "Cl to 2 Ta", "SiH2Cl*": "Si to 4 Ta; H to 2 Ta; H to 1 Ta"}, "along_the_path": {"before": {"eV_against_the_top_on_the_structures_mesh": -0.02, "parting_Si2–Cl5_Å": 2.31, "bonded": "Cl to 1 Ta (×2); Si to 4 Ta; H to 1 Ta (×2)"}, "top": {"eV_against_the_top_on_the_structures_mesh": 0.0, "parting_Si2–Cl5_Å": 2.6, "bonded": "Cl to 1 Ta (×2); Si to 4 Ta; H to 1 Ta (×2)"}, "after": {"eV_against_the_top_on_the_structures_mesh": -2.03, "parting_Si2–Cl5_Å": 5.11, "bonded": "Cl to 3 Ta (×2); Si to 4 Ta; H to 2 Ta (×2)"}}, "at_the_top": {"bonds_to_the_slab_Å": {"Cl1–Ta(l)": [2.57], "Si2–Ta(l)": [2.48, 2.54, 2.8, 2.87], "H3–Ta(l)": [2.03], "H4–Ta(l)": [1.97], "Cl5–Ta(l)": [2.44]}, "own_bonds_Å": {"Cl1–Si2": 2.24, "Si2–H3": 1.63, "Si2–H4": 1.65, "Si2–Cl5": 2.6}, "bader_charge_e": -1.4, "bader_charges_e": {"Cl1": -0.69, "Si2": 1.07, "H3": -0.58, "H4": -0.58, "Cl5": -0.62}, "work_function_eV": {"the_layer_alone": 4.36, "with_it": 4.46}, "wavenumbers_cm-1": "74i 84 90 113 165 248 264 272 362 594 660 956 1073 1406 1459", "structure_Å": "Cl1 0.00 0.00 4.80; Si2 1.53 1.23 3.73; H3 2.72 0.19 4.14; H4 0.44 2.46 3.61; Cl5 3.04 3.07 4.79; Ta(l) 0.15 -0.78 2.36; Ta(l) 3.43 2.91 2.39; Ta(l) 0.75 2.49 1.66; Ta(l) 2.96 -0.03 2.14"}}, "notes": ["Past the top further bonds part, to give SiH2* + 2 Cl*, so the path doesn't end at the equation's products."], "doubts": ["Some of these results are doubtful; see the notes after them."], "notes_on_the_results": {"doubts": ["SiH2Cl2* moves an atom of the slab or the layer by 0.79 Å, so it doesn't simply lie on the face as that was cut.", "In rev-vdW-DF2 3 of 5 starts of SiH2Cl2* didn't stay as they were. The lowest of those became SiH* + 2 Cl* + H*, 2.40 eV below the given state, which may be short-lived.", "On PET-MAD 95 of 112 starts of SiH2Cl2* broke up, so it may split as it lands. Its state is only the lowest that stayed whole.", "Cl* moves distant atoms of the slab or the layer by up to 0.94 Å, so its energy may include a change of the face itself.", "In rev-vdW-DF2 1 of 5 starts of Cl* didn't stay as they were. The lowest of those moved an atom of the surface by 1.9 Å, 0.27 eV below the given state, which may be short-lived.", "In rev-vdW-DF2 2 of 5 starts of SiH2Cl* didn't stay as they were. The lowest of those became SiH* + Cl* + H*, 1.32 eV below the given state, which may be short-lived.", "The top moves an atom of the slab or the layer by 0.79 Å, so it doesn't simply lie on the face as that was cut."]}, "run_times": ["a search for a fragment's layers with the learned potential PET-MAD (117 atoms): 2,686 s on 16 vCPUs (AMD EPYC).", "anneals by molecular dynamics, and relaxations with a learned potential, and not DFT (114 atoms): 105 s on one shared H100.", "relaxations with a learned potential, and not DFT (114 atoms): 2 s on one shared H100.", "rev-vdW-DF2 relaxation of a slab in our DFT code, 5 runs (114 atoms): 230 to 469 s each on 16 vCPUs (AMD EPYC, Intel Xeon).", "rev-vdW-DF2 single point on a slab in our DFT code, with a search for lower electronic states, 2 runs (114 atoms): 65 to 702 s each on 16 vCPUs (AMD EPYC).", "a search for a fragment's poses with the learned potential PET-MAD (119 atoms): 1,281 s on 16 vCPUs (AMD EPYC).", "a search for a step's saddles with the learned potential PET-MAD, 2 runs (119 atoms): 1,883 to 2,843 s each on 16 vCPUs (Intel Xeon).", "rev-vdW-DF2 search for a saddle and its ends in our DFT code, with the learned potential PET-MAD choosing the steps, 2 runs (119 atoms): 10,419 to 14,657 s each on 16 vCPUs (Intel Xeon).", "a run of our DFT code that needed more memory, 2 runs (114 to 119 atoms): 266 to 329 s each on 16 vCPUs (AMD EPYC, Intel Xeon).", "rev-vdW-DF2 single point on a slab in our DFT code, with a search for lower electronic states, 2 runs (114 to 119 atoms): 350 to 2,013 s each on 32 vCPUs (AMD EPYC, Intel Xeon).", "r²SCAN+rVV10 single point on a slab in our DFT code, with a search for lower electronic states, 2 runs (114 to 119 atoms): 569 to 786 s each on 16 vCPUs (Intel Xeon).", "optB88-vdW single point on a slab in our DFT code, with a search for lower electronic states, 2 runs (114 to 119 atoms): 220 to 466 s each on 16 vCPUs (Intel Xeon).", "RPBE single point on a slab in our DFT code, with a search for lower electronic states, 2 runs (114 to 119 atoms): 189 to 484 s each on 16 vCPUs (AMD EPYC, Intel Xeon).", "rev-vdW-DF2 force constants of an adsorbate by finite differences in our DFT code (119 atoms): 3,074 s on 16 vCPUs (Intel Xeon)."]}